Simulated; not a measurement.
{"formula": "AgAlS2", "space_group": "I-42d", "property": "core-level binding energy in X-ray photoemission", "of": {"line": "Al 2p3/2"}, "method": {"name": "HSE06 without the valence electrons' spin–orbit coupling, with a core electron taken out of one atom in a supercell of 64 atoms, and the valence electrons relaxed (ΔSCF)", "program": "dft", "known_error": "In our tests without moments, this calculation in HSE06 missed 25 measured lines of B to Ti by 0.45 eV on average, mostly on the low side."}, "notes": ["The hole leaves the supercell charged. The DFT code adds 0.36 eV for its periodic images, with the electrons' permittivity of 5.0 to 5.4 that it gives in r²SCAN.", "Counted from the valence band's top, an energy tells as much of that top as of the atom's charge, and a spectrum that is counted from the Fermi level would lie higher.", "The energies are the calculation's own, with no measured line to set their scale. In the supercell, the DFT code's search for a lower state of the electrons was off. Satellites, vibrations and surfaces are left out.", "The remaining notes are on the crystal's structure and ground state.", "r²SCAN puts Cu's and Ag's filled d levels too high, so such a compound's gap is typically 0.6 to 1.1 eV too narrow, and can close."], "structure": {"cell": {"a": 5.732, "c": 10.34}, "sites": [["Ag", "4a", 0, 0, 0], ["Al", "4b", 0, 0, 0.5], ["S", "8d", 0.2953, 0.25, 0.125]], "relaxed_in": "r²SCAN", "starting_structure": "a measured one from the Crystallography Open Database"}, "values": {"binding_energy_from_the_valence_band_top_eV": 72.86, "counted_from": "the valence band's top"}, "ground_state": {"method": "r²SCAN", "program": "dft", "energy_above_hull_meV_per_atom": 0, "magnetic_order": "none"}, "notes_on_the_results": {"notes": ["The same calculation in plain r²SCAN gives 74.87 eV. Part of that difference is the core's own, and alike in all of the element's crystals."]}, "run_times": {"this_property": ["HSE06 single point (8 atoms, 32 k-points): 11 s on 16 vCPUs (AMD EPYC).", "r²SCAN DFPT permittivity and Born charges with their ground state (8 atoms, 5×5×5 k-mesh, 5×5×5 k-mesh for the density and further k-points of its own for the field's response): 10 s on 16 vCPUs (AMD EPYC).", "pydefect, image-charge correction: 2 s on 4 vCPUs (AMD EPYC).", "HSE06 ΔSCF core-level binding energy from a ground state and a spin-polarised core-hole run (64 atoms, 4 k-points): 24 min on 32 vCPUs (AMD EPYC).", "r²SCAN single point (8 atoms, 32 k-points): 4 s on 4 vCPUs (AMD EPYC).", "r²SCAN ΔSCF core-level binding energy from a ground state and a spin-polarised core-hole run (64 atoms, 4 k-points): 33 s on 16 vCPUs (AMD EPYC).", "Together these used 13 vCPU-hours."]}}